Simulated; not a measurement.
{"formula": "FrCrBr3", "space_group": "C2/m", "property": "band gap", "method": {"name": "HSE06, without phonons or spin–orbit coupling, but for the values that name the coupling", "program": "dft", "known_error": "In our tests on 44 magnetic insulators of 3d metals, HSE06 missed the measured gap, mostly an edge of absorption, by 0.7 eV on average, and was usually too wide."}, "notes": ["HSE06's band edges were sought on its k-mesh, at points where the ground state's bands lie at or near their edges, and where its own levels pointed to a narrower gap. So a place that symmetry doesn't fix is usually taken from those bands, and is only rough.", "Excitations within a partly filled d shell can absorb light far below this gap.", "That is with the moments along c, and is only an estimate, since a magnet's band edges may be other states in the two methods.", "Coordinates of k are in the reciprocal axes of the conventional cell.", "The remaining notes are on the crystal's structure and ground state.", "Nearly all the compounds of Fr from which the hull is built are copies of like elements' compounds, so a missing competing phase is likelier than usual.", "r²SCAN+U+rVV10 can choose the wrong magnetic order, or give one to a crystal that really has none."], "structure": {"cell": {"a": 13.226, "b": 7.576, "c": 6.45, "beta": 92.34}, "sites": [["Fr", "4i", 0.3324, 0, 0.2473], ["Cr", "2a", 0, 0, 0], ["Cr", "2c", 0, 0, 0.5], ["Br", "4i", 0.1647, 0, 0.7183], ["Br", "8j", 0.0793, 0.2404, 0.236]], "relaxed_in": "r²SCAN+U+rVV10 (U = 1 eV on Cr)", "starting_structure": "a guess, made by putting other elements into another crystal's structure, with its cell estimated from like compounds, by learned potentials and a fit to DFT's volumes"}, "values": {"band_gap_eV": 2.56, "gap_type": "direct", "valence_top_at": "near k = (1, 0, −0.3)", "conduction_bottom_at": "near k = (1, 0, −0.3)", "least_direct_gap_eV": 2.56, "band_gap_with_spin_orbit_eV": 2.56, "sizes_of_the_largest_moments_within_atomic_spheres_μB": {"Cr": 3.56}}, "ground_state": {"method": "r²SCAN+U+rVV10", "program": "dft", "energy_above_hull_meV_per_atom": 0, "band_gap_eV": 1.11, "band_gap_with_spin_orbit_eV": 1.1, "magnetic_order": "ferrimagnetic"}, "notes_on_the_results": {"notes": ["Both edges belong to the spin of the negative moments.", "Spin–orbit coupling doesn't change the gap in r²SCAN+U+rVV10 on this structure, and so is taken not to change HSE06's.", "The remaining notes are on the crystal's structure and ground state.", "Its opposed Cr moments are equal, as in an antiferromagnet, and it counts as ferrimagnetic only because no symmetry relates their sites."]}, "run_times": {"this_property": ["HSE06 single point with band energies (10 atoms, 30 k-points, bands at 7 k-points, spin-polarised): 44 s on 32 vCPUs (Intel Xeon)."]}}